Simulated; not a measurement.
{"material": "amorphous SiO₂/largely crystalline HfO₂ with an oxide layer of 50% Ge and 50% Li, at 3.6×10¹⁴ cations/cm²", "family": "thinner and thicker dipole layers between amorphous silica and largely crystalline hafnia", "design": {"dopant": "Li", "codopant": "Ge", "share": 50, "cations": 4}, "added_cations_1e14_per_cm2": {"Ge": 1.81, "Li": 1.81}, "method": "Learned potentials made this structure. NEP89 quenched the two films, and PET-MAD relaxed them, and then, with every mass set to 25 u, melted the middle of the stack at 5000 K, held it at 3200 K for 4.5 ps, cooled it to 1400 K in 9 ps and then to 100 K, and relaxed it. r²SCAN at 500 eV (PAW, Γ point, dipole correction) then relaxed it for up to 12 steps, towards 0.12 eV/Å. Atoms tagged 0 stayed where the potentials put them, and those tagged 2 moved as one body. The undoped stacks' and crystalline oxides' values were calculated beforehand in the DFT code, with the same PAW files. A threshold shift is the vacuum step of a blank, which is the same stack with a layer of HfO₂, less this stack's. The blank's layer has as many cations as this one. What HSE06 adds to the blank is taken from a blank with eight. No cell was tested for whether bonds still join the silica to the hafnia.", "check_against_measurements": "At this dose the method failed its check. With La, Al and Y, mean shifts from the blank were 0.165 V off, where predicting no shift gives 0.166, though the three came out in the measured order. From the stack with no layer, which wasn't the check's zero, they were 0.05 V off. The measured values were interpolated or scaled from other doses, and the other elements and quantities are unchecked at this one. No measured shift was compared for Ge. No measured shift was compared for Li.", "limits": "There is no silicon channel, gate metal or fixed charge, and the layer was put at the interface by hand. The potentials have no explicit long-range electrostatics. PET-MAD's energies favour large dipoles more than r²SCAN's do, so it probably exaggerates differences between layers. The slab's free faces can set its gap. The melt's height is fixed by an assumed volume for each oxide, which the added thickness mostly repeats.", "note": "This is one small glass. Its step scatters from glass to glass by 0.6 to 1.2 V, depending on the layer, so only the mean of many is a prediction. A state's shares are as the DFT code divides it among the atoms, and another division would give other shares.", "zero_of_the_shifts": "The blank only adds HfO₂ to HfO₂, which should shift nothing, yet its vacuum step lies 0.21 ± 0.05 V from that of the stack with no layer, for an unknown cause. So the zero of these shifts is unsure by about that much, and those from the blank were mostly more negative than the measured ones.", "threshold_shift_of_all_cells_V": {"mean": -0.476, "standard_error": 0.076, "cells": 126, "mean_from_the_stack_with_no_layer": -0.257}, "r2SCAN": {"vacuum_step_hafnia_less_silica_eV": -1.333, "slab_gap_eV": 3.616, "highest_filled_state_shares": {"O": 0.93, "Si": 0.05, "Hf": 0.0, "Li": 0.03, "Ge": 0.0}, "lowest_empty_state_shares": {"O": 0.54, "Si": 0.04, "Hf": 0.29, "Li": 0.0, "Ge": 0.13}, "threshold_shift_V": 0.648, "largest_force_left_eV_per_angstrom": 0.104, "dopants": {"Ge": {"effective_coordination_number": 3.86, "oxygen_bond_angstrom": 1.751, "share_of_its_oxygens_on_Si": 0.43, "share_of_its_oxygens_on_Hf": 0.57}, "Li": {"effective_coordination_number": 2.28, "oxygen_bond_angstrom": 1.906, "share_of_its_oxygens_on_Si": 1.0, "share_of_its_oxygens_on_Hf": 0.0}}, "Si_O_Si_bridges": 41, "oxygens_on_one_Si": 14, "O_O_bonds": 0}, "structure_from_the_learned_potentials": {"cell_angstrom": [10.5, 10.5, 28.0], "elements": "O O O Si O Si Si Si O O O O O O Si O Si Si O O O O O O Si O Si O O Si Si Si O Si O O O Si Si O O O O O O O O Si O O O Si O Si O O O O O O Si O Si O Si O Si O Si O Si O O O O O O O Hf O O O O O O Hf Hf Hf O Hf O Hf O O Hf O O O O O O O O O O Hf O O Hf O O O O Hf O Hf Hf O O O O Hf O Hf O O Hf O O O Hf Hf O O Hf Hf Hf Hf O Hf Hf O O Hf Li Ge Li O O Ge O O O", "tags": "101000111111111001111000110001010101111100111011101011100000001001110000112112112122122211111222121211211222112211112222212112211111212222212221111111111", "positions_angstrom": [[2.476, 5.927, 10.894], [4.009, 0.845, 6.037], [1.288, 1.802, 12.463], [4.506, 9.771, 6.152], [3.148, 3.468, 6.504], [2.521, 4.906, 7.101], [3.197, 4.776, 10.02], [9.148, 2.949, 9.504], [3.167, 0.038, 10.101], [7.674, 6.39, 10.814], [7.73, 1.342, 12.463], [7.212, 2.37, 17.419], [9.399, 8.394, 10.545], [5.051, 1.675, 14.043], [4.929, 3.383, 11.673], [4.399, 2.02, 8.397], [7.486, 9.611, 6.344], [4.519, 0.926, 9.726], [1.055, 9.92, 11.599], [1.601, 8.232, 9.892], [3.268, 8.584, 12.017], [7.993, 0.663, 6.202], [10.472, 0.589, 6.587], [8.596, 8.468, 5.929], [2.381, 9.306, 10.866], [1.536, 6.733, 13.334], [9.773, 7.464, 6.485], [3.448, 8.718, 5.441], [9.188, 4.302, 8.615], [0.95, 0.283, 12.94], [3.411, 1.947, 7.1], [9.236, 3.664, 14.407], [0.634, 7.739, 5.596], [1.202, 3.016, 11.398], [2.069, 1.305, 7.758], [7.389, 0.106, 14.807], [10.344, 6.218, 11.301], [5.003, 5.867, 15.162], [8.95, 7.061, 11.449], [7.851, 3.044, 10.436], [2.666, 6.396, 6.393], [0.243, 10.16, 8.982], [8.888, 2.059, 14.837], [2.42, 3.356, 10.335], [1.104, 4.305, 12.349], [9.349, 5.873, 6.412], [5.711, 10.299, 9.742], [8.484, 0.833, 13.77], [9.885, 0.113, 13.49], [8.902, 1.745, 8.481], [4.863, 1.944, 10.958], [9.834, 4.478, 7.126], [4.725, 4.611, 10.603], [7.739, 2.922, 12.017], [10.447, 2.737, 10.413], [1.863, 9.152, 7.281], [10.144, 7.732, 8.062], [6.03, 9.548, 5.571], [9.42, 3.087, 6.321], [0.948, 4.583, 7.275], [9.185, 1.55, 6.88], [3.348, 5.159, 8.458], [1.258, 5.87, 11.974], [7.209, 9.273, 7.906], [2.166, 7.961, 6.167], [6.35, 3.609, 12.415], [0.062, 8.594, 9.42], [9.016, 3.559, 12.787], [1.078, 0.036, 7.642], [4.611, 9.432, 7.75], [5.838, 8.989, 8.704], [5.655, 7.423, 9.093], [3.262, 2.928, 17.745], [3.603, 6.637, 15.04], [1.724, 4.365, 22.507], [4.776, 9.24, 14.529], [1.566, 0.654, 17.204], [4.163, 0.856, 22.556], [8.446, 0.895, 16.756], [9.734, 9.802, 17.032], [1.76, 2.618, 20.55], [8.697, 7.22, 13.101], [1.723, 0.865, 22.503], [6.976, 7.859, 22.507], [0.122, 4.256, 14.921], [5.601, 4.359, 21.033], [0.353, 4.362, 21.031], [8.269, 6.108, 22.131], [0.209, 8.053, 18.767], [5.167, 2.588, 17.947], [7.166, 9.847, 17.535], [1.378, 9.196, 17.318], [5.959, 6.252, 13.901], [4.166, 4.358, 22.557], [5.601, 0.857, 21.034], [9.414, 0.861, 22.559], [8.232, 4.875, 18.076], [1.762, 9.61, 20.549], [4.781, 4.225, 15.437], [9.417, 4.36, 22.557], [9.917, 2.408, 17.163], [5.618, 7.834, 18.898], [9.732, 2.613, 20.741], [10.461, 4.261, 18.98], [1.466, 8.173, 15.61], [8.267, 9.608, 22.132], [9.737, 9.613, 20.743], [4.484, 2.608, 20.744], [8.744, 9.288, 18.734], [5.246, 0.918, 19.015], [7.011, 6.11, 20.548], [9.735, 6.11, 20.738], [9.476, 6.656, 16.025], [1.558, 2.532, 16.883], [6.111, 6.327, 16.361], [8.818, 3.001, 18.748], [8.266, 2.61, 22.134], [4.486, 9.607, 20.741], [7.012, 9.604, 20.55], [6.976, 4.362, 22.504], [1.725, 7.859, 22.501], [5.113, 9.643, 18.113], [1.762, 6.107, 20.545], [9.955, 6.082, 18.139], [5.635, 4.36, 18.834], [4.486, 6.108, 20.741], [0.35, 0.863, 21.034], [3.315, 9.057, 17.664], [5.081, 0.695, 16.568], [1.177, 5.697, 17.129], [2.976, 8.407, 13.999], [0.811, 6.208, 15.32], [9.417, 7.858, 22.554], [8.874, 0.888, 18.907], [0.353, 7.859, 21.029], [5.604, 7.857, 21.034], [3.017, 6.107, 22.129], [3.016, 2.609, 22.132], [4.166, 7.857, 22.558], [6.619, 6.121, 18.352], [3.017, 9.606, 22.131], [7.009, 2.608, 20.551], [6.973, 0.858, 22.504], [7.786, 6.488, 14.693], [5.789, 6.56, 10.818], [5.472, 0.249, 14.936], [7.327, 6.55, 9.029], [8.017, 4.591, 14.884], [3.79, 3.635, 12.81], [3.947, 3.012, 14.427], [1.996, 10.194, 13.998], [2.43, 2.612, 15.119], [8.256, 7.36, 18.458]]}, "structure_after_r2SCAN": {"cell_angstrom": [10.5, 10.5, 28.0], "elements": "O O O Si O Si Si Si O O O O O O Si O Si Si O O O O O O Si O Si O O Si Si Si O Si O O O Si Si O O O O O O O O Si O O O Si O Si O O O O O O Si O Si O Si O Si O Si O Si O O O O O O O Hf O O O O O O Hf Hf Hf O Hf O Hf O O Hf O O O O O O O O O O Hf O O Hf O O O O Hf O Hf Hf O O O O Hf O Hf O O Hf O O O Hf Hf O O Hf Hf Hf Hf O Hf Hf O O Hf Li Ge Li O O Ge O O O", "tags": "101000111111111001111000110001010101111100111011101011100000001001110000112112112122122211111222121211211222112211112222212112211111212222212221111111111", "positions_angstrom": [[2.542, 5.98, 10.894], [4.009, 0.845, 6.037], [1.325, 1.885, 12.456], [4.506, 9.771, 6.152], [3.148, 3.468, 6.504], [2.521, 4.906, 7.101], [3.224, 4.81, 10.018], [9.145, 2.954, 9.499], [3.164, 0.086, 10.094], [7.73, 6.404, 10.81], [7.815, 1.466, 12.463], [7.348, 2.605, 17.428], [9.408, 8.439, 10.53], [5.106, 1.837, 14.031], [4.952, 3.42, 11.652], [4.399, 2.02, 8.397], [7.486, 9.611, 6.344], [4.53, 0.947, 9.727], [1.083, 9.974, 11.635], [1.609, 8.271, 9.919], [3.315, 8.675, 12.022], [7.993, 0.663, 6.202], [10.472, 0.589, 6.587], [8.596, 8.468, 5.929], [2.392, 9.362, 10.874], [1.608, 6.819, 13.312], [9.773, 7.464, 6.485], [3.448, 8.718, 5.441], [9.188, 4.302, 8.615], [1.007, 0.376, 12.953], [3.411, 1.947, 7.1], [9.288, 3.845, 14.348], [0.634, 7.739, 5.596], [1.211, 3.081, 11.38], [2.069, 1.305, 7.758], [7.461, 0.297, 14.821], [10.412, 6.297, 11.275], [5.097, 6.035, 15.157], [9.0, 7.101, 11.432], [7.839, 3.089, 10.411], [2.666, 6.396, 6.393], [0.243, 10.16, 8.982], [8.992, 2.235, 14.797], [2.424, 3.404, 10.314], [1.129, 4.377, 12.322], [9.349, 5.873, 6.412], [5.709, 10.306, 9.74], [8.566, 0.976, 13.772], [9.953, 0.218, 13.535], [8.902, 1.745, 8.481], [4.874, 1.968, 10.963], [9.834, 4.478, 7.126], [4.757, 4.624, 10.561], [7.763, 3.037, 11.996], [10.44, 2.767, 10.423], [1.863, 9.152, 7.281], [10.144, 7.732, 8.062], [6.03, 9.548, 5.571], [9.42, 3.087, 6.321], [0.948, 4.583, 7.275], [9.185, 1.55, 6.88], [3.348, 5.159, 8.458], [1.316, 5.941, 11.963], [7.209, 9.273, 7.906], [2.166, 7.961, 6.167], [6.362, 3.686, 12.397], [0.074, 8.603, 9.414], [9.024, 3.73, 12.739], [1.078, 0.036, 7.642], [4.611, 9.432, 7.75], [5.838, 8.989, 8.704], [5.655, 7.423, 9.093], [3.395, 3.196, 17.779], [3.693, 6.796, 15.05], [1.897, 4.61, 22.49], [4.859, 9.421, 14.548], [1.708, 0.918, 17.272], [4.336, 1.101, 22.54], [8.538, 1.125, 16.731], [9.88, 10.072, 17.018], [1.932, 2.864, 20.533], [8.792, 7.298, 13.08], [1.896, 1.11, 22.486], [7.148, 8.105, 22.491], [0.164, 4.477, 14.828], [5.773, 4.604, 21.017], [0.525, 4.607, 21.015], [8.441, 6.353, 22.115], [0.377, 8.284, 18.732], [5.298, 2.834, 17.936], [7.3, 10.064, 17.529], [1.52, 9.447, 17.29], [6.04, 6.434, 13.894], [4.338, 4.603, 22.541], [5.773, 1.102, 21.018], [9.586, 1.106, 22.542], [8.374, 5.11, 18.065], [1.934, 9.855, 20.532], [4.892, 4.389, 15.404], [9.589, 4.605, 22.54], [10.038, 2.635, 17.153], [5.762, 8.073, 18.886], [9.904, 2.858, 20.725], [10.61, 4.494, 18.977], [1.572, 8.345, 15.62], [8.44, 9.853, 22.116], [9.91, 9.858, 20.727], [4.656, 2.853, 20.727], [8.902, 9.531, 18.712], [5.392, 1.167, 19.004], [7.183, 6.356, 20.531], [9.908, 6.356, 20.721], [9.536, 6.871, 16.019], [1.682, 2.797, 16.933], [6.2, 6.503, 16.356], [8.964, 3.226, 18.731], [8.438, 2.855, 22.117], [4.658, 9.852, 20.724], [7.184, 9.85, 20.534], [7.148, 4.607, 22.487], [1.898, 8.104, 22.484], [5.251, 9.886, 18.119], [1.934, 6.352, 20.528], [10.089, 6.304, 18.13], [5.788, 4.604, 18.828], [4.658, 6.353, 20.724], [0.522, 1.109, 21.017], [3.46, 9.302, 17.606], [5.213, 0.928, 16.565], [1.245, 5.813, 17.057], [3.08, 8.554, 14.006], [0.848, 6.406, 15.279], [9.59, 8.103, 22.537], [8.983, 1.122, 18.902], [0.525, 8.104, 21.012], [5.776, 8.102, 21.017], [3.189, 6.352, 22.113], [3.188, 2.855, 22.116], [4.338, 8.102, 22.541], [6.764, 6.357, 18.34], [3.189, 9.852, 22.115], [7.182, 2.854, 20.534], [7.145, 1.104, 22.487], [7.866, 6.647, 14.685], [5.841, 6.529, 10.799], [5.558, 0.435, 14.936], [7.37, 6.625, 9.026], [8.067, 4.745, 14.874], [3.819, 3.734, 12.782], [4.017, 3.181, 14.417], [2.079, 10.326, 14.008], [2.503, 2.841, 15.149], [8.398, 7.602, 18.472]]}, "run_times": ["melt and quench of 2 cells with the learned potential PET-MAD, 64 runs (153 atoms): 1,897 to 5,195 s each on 4 vCPUs (AMD EPYC, Intel Xeon).", "r²SCAN relaxation, 127 runs (153 atoms): 91 to 842 s each on 16 vCPUs (AMD EPYC, Intel Xeon).", "HSE06 single point, 4 runs (153 atoms): 380 to 517 s each on 16 vCPUs (AMD EPYC)."]}